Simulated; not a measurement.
{"formula": "AgBiSCl2", "space_group": "Cmcm", "property": "point defect", "of": {"defect": "Ni on Bi's site"}, "method": {"name": "HSE06 supercell at one k-point, with the atoms held where r²SCAN left them after a search in PBEsol, and corrected for its size", "program": "VASP 6.6.1, with our DFT code for the band gap and the permittivities, and pydefect 0.10.1 for the correction", "known_error": "Twelve levels of V to Ni in five semiconductors, none an oxide or halide, lay 0.2 eV too near the valence band on average and up to 0.75."}, "notes": ["Where Ni has a partly filled d or f shell, its levels are less sure, since its structures and spins come from semilocal functionals, and a hybrid too can misplace such a shell.", "Only the nearest neighbours are listed, so longer bonds may be left out.", "The remaining notes are on the crystal's structure and ground state.", "r²SCAN puts Cu's and Ag's filled d levels too high, so such a compound's gap is typically 1 to 2 eV too narrow, and can close.", "With spin–orbit coupling a gap in r²SCAN is usually too narrow, so it needn't be nearer the real one than the gap without."], "caution": "Some of these results are doubtful; see the notes after them.", "values": {"host_band_gap_eV": 1.96, "stable_charges": [0, -1, -2], "further_charges_may_be_stable": true, "transition_levels": [{"charges": "0/-1", "above_valence_band_eV": null, "below_conduction_band_eV": null}, {"charges": "-1/-2", "above_valence_band_eV": 1.41, "below_conduction_band_eV": 0.55}]}, "structure": {"cell": {"a": 4.022, "b": 13.846, "c": 8.741}, "sites": [["Ag", "4a", 0, 0, 0], ["Bi", "4c", 0, 0.2911, 0.25], ["S", "4c", 0, 0.9186, 0.25], ["Cl", "8f", 0, 0.3427, 0.5614]], "relaxed_in": "r²SCAN", "starting_structure": "a measured one from the Crystallography Open Database"}, "ground_state": {"method": "r²SCAN", "program": "our DFT code", "energy_above_hull_meV_per_atom": 0, "magnetic_order": "none"}, "notes_on_the_results": {"notes": ["Charges from +3 to −3 were calculated, in a supercell of 50 atoms whose images lie 11.3 Å apart. There, at one mean-value k-point, away from Γ, VASP relaxed 35 defect structures with PBEsol, and then, with r²SCAN, the best at each charge that the defect held. A relaxation stops, often at its first step in the second functional, once it is predicted to gain under 4 meV more in the first or 8 meV in the second, and that gain is counted. One that runs out of steps may have up to 50 meV left. The size correction (after Kumagai and Oba) uses a static permittivity taken as 14 to 166 by axis. In our DFT code's perturbation theory with r²SCAN a polar vibration is too near zero in frequency to fix the permittivity, and that vibration is taken as real and very soft.", "VASP then ran HSE06 on six of the defect's structures and on the perfect cell, with the atoms held. Those are the states that were stable in r²SCAN or might become so, with any other spin that lay lowest in PBEsol but that neither of the two could hold, and the hybrid hasn't tested any other charge. The valence-band top is the perfect cell's highest level, moved by r²SCAN's step from its k-point to the true top, and the gap of 2.0 eV is HSE06's by our DFT code. These values leave out spin–orbit coupling, which narrows the ground state's gap by 0.39 eV.", "As the Fermi level rises through the gap, the defect's charge goes from 0 to −1, then −2. (0/−1) isn't settled: at a charge of 0, a further hole may well be held like the one before it, but this method can't show by how much. (−1/−2) lies 1.41 eV above the valence-band top and 0.55 eV below the conduction-band bottom. It isn't known whether the defect can turn positive.", "Counting from the valence-band top, the study from r²SCAN's energies, in the same gap, has (0/−1) at 0.26 eV; (−1/−2) at 1.33 eV.", "At a charge of −1, with two unpaired electrons and 87% of the atoms' spin on one Ni, it has 2 S at 2.28 Å and 2 Cl at 2.40 Å, where Bi had 2 S at 2.68 Å and 6 Cl at 2.81 to 3.19 Å (of which 4 Cl are now 3.80 to 3.84 Å away), and lies 0.7 Å off the site. At a charge of −2, with one unpaired electron and 93% of the atoms' spin on one Ni, it has 2 S at 2.20 Å and 1 Cl at 2.25 Å, where Bi had 2 S at 2.68 Å and 6 Cl at 2.81 to 3.19 Å (of which 5 Cl are now 3.66 to 4.51 Å away), and lies 1.5 Å off the site.", "These further numbers aren't settled. By HSE06's own states, at +3, +1, 0, −1, −2 and −3, (0/−1) lies 0.29 eV inside the valence band."]}, "run_times": {"this_property": ["Our DFT code, r²SCAN single point, 2 runs (10 atoms): 8 s (40 k-points) and 18 s (162 k-points) on 4 vCPUs (AMD EPYC).", "Our DFT code, HSE06 single point with band energies (10 atoms, 81 k-points, bands at 2 k-points): 68 s on 16 vCPUs (AMD EPYC).", "Our DFT code, r²SCAN single point with band energies (10 atoms, 96 k-points, bands at 4 k-points): 12 s on 4 vCPUs (Intel Xeon).", "Our DFT code, r²SCAN DFPT Γ-point phonons, permittivity and Born charges with their ground state (10 atoms, 120 k-points, further k-points of its own for the field's response): 61 s on 16 vCPUs (AMD EPYC).", "Our DFT code, r²SCAN DFPT Γ-point phonons with their ground state (10 atoms, 400 k-points): 73 s on 16 vCPUs (AMD EPYC).", "pydefect, finite-size charge corrections, 42 runs: 2 to 3 s each on 4 vCPUs, summing to 93 s.", "Its runs, timed or not, include those on the perfect crystal, and the semilocal search for the defect's structures."]}}